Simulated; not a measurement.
{"formula": "Sc5Mg4", "space_group": "P6_3/mcm", "property": "orbital make-up of the electronic states", "method": {"name": "r²SCAN, with Löwdin's projections of the states", "program": "our DFT code", "known_error": "In our tests on 61 crystals, our DFT code and VASP agreed within 0.05 eV on a centre and 1 point on a share nine times in ten, but another choice of orbitals often changes a share by 10 to 60% of itself, and typically moves a centre by 0.1 eV, or by 0.3 for an early metal's d and 0.7 for a metal's p."}, "notes": ["Our DFT code projects the states on free atoms' orbitals, made orthogonal by Löwdin's method, and our own script averages over energy, so counts and shares are approximate.", "A shell's centre is the mean energy of the middle 80% of its filled states, over all its element's atoms, and its marks are the means around their 10% and 90% points. Its count includes its share of the bonds, so a formally empty shell has one too.", "Energies are from the Fermi level, and states are counted down to −17 eV. A shell may have gaps between its marks, so its centre is a mean and needn't be a level. Weight in a distant band can pull a mark far out, and the centre too.", "Densities of states are of both spins, and are converged to about 5%, except beside narrow peaks and in dips. Those at the Fermi level are averaged over about 0.1 eV, so beside a steep edge they take in its tail.", "The rest of the states lies in shells that aren't named, such as most elements' outer s, or in no orbital, as between the atoms. Most metals' empty p shells aren't projected on, so their neighbours' counts and shares take in part of that weight.", "The d shell of Sc is wide enough to take in part of the neighbours' states, so its weight in the filled states and at the Fermi level can be too high."], "caution": "The crystal's structure or ground state is in some doubt; see the notes after the results.", "structure": {"cell": {"a": 8.887, "c": 6.275}, "sites": [["Sc", "4d", "1/3", "2/3", 0], ["Sc", "6g", 0.3439, 0, 0.25], ["Mg", "2b", 0, 0, 0], ["Mg", "6g", 0.6721, 0, 0.25]], "relaxed_in": "r²SCAN", "starting_structure": "a calculated one from the Alexandria database"}, "values": {"filled_shells": {"Sc 3d": {"electrons_per_atom": 2.0, "centre_eV": -0.85, "lower_mark_eV": -2.4, "upper_mark_eV": -0.1}}, "states_at_the_fermi_level_per_eV_per_atom": 1.0, "mean_states_per_eV_per_atom_in_ranges_from_the_fermi_level": {"−1.5 to 0 eV": 0.88, "−0.3 to 0 eV": 1.25, "0 to 0.3 eV": 1.14, "0 to 1.5 eV": 1.0}, "shares_at_the_fermi_level_percent": {"Sc 3d": 77, "the rest": 23}, "states_at_the_fermi_level_per_eV_per_atom_of_its_element": {"Sc 3d": 1.38}}, "ground_state": {"method": "r²SCAN", "program": "our DFT code", "energy_above_hull_meV_per_atom": 73, "magnetic_order": "none"}, "notes_on_the_results": {"notes": ["Within 1.5 eV of the Fermi level the density of states, per eV and atom and averaged over about 0.1 eV, is highest (1.48) at +0.30 eV. It stays above half of that from −0.97 to +0.78 eV. Within 1.5 eV of the Fermi level it is lowest (0.48) at −1.25 eV.", "The remaining notes are on the crystal's structure and ground state.", "Another structure of this formula, one from Alexandria in space group I4/mmm, lies 26 meV per atom below the crystal."]}, "run_times": {"this_property": ["Our DFT code, r²SCAN single point with density of states (18 atoms, 150 k-points, 891-point k-mesh for the density of states): 32 s on 16 vCPUs (Intel Xeon)."]}}